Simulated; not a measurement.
{"formula": "Fe2SeS", "space_group": "P4mm", "property": "refractive index and optical absorption", "method": {"name": "r²SCAN+rVV10 by independent particles, moved to HSE06's gap, without excitons, local fields, phonons or spin–orbit coupling", "program": "dft", "known_error": "We have no test on magnets, and in our tests on 54 other crystals with direct gaps over 1.2 eV, it missed the refractive index measured below the gap by 3% on average."}, "notes": ["HSE06 can open a false gap in a magnetic chalcogenide, pnictide or intermetallic compound of V, Cr, Fe, Co or Ni that is really a metal, or make a real gap far too wide: in one of our tests three times the measured one.", "The onsets share the error of HSE06's gap. In our tests on 44 magnetic insulators of 3d metals, HSE06 missed the measured gap, mostly an edge of absorption, by 0.7 eV on average, and was usually too wide.", "The remaining notes are on the crystal's structure and ground state.", "In square sheets of Fe in tetrahedra, r²SCAN gives moments that are too large, and often a gap. Real crystals with such sheets are mostly metals, with smaller moments or, as in FeSe and LiFeAs, no magnetic order.", "r²SCAN+rVV10 can choose the wrong magnetic order, or give one to a crystal that really has none."], "caution": "Some of these results are doubtful; see the notes after them.", "structure": {"cell": {"a": 3.865, "c": 5.261}, "sites": [["Fe", "2c", 0.5, 0, 0], ["Se", "1a", 0, 0, 0.277], ["S", "1b", 0.5, 0.5, 0.7657]], "relaxed_in": "r²SCAN+rVV10", "starting_structure": "a calculated one from the Alexandria database"}, "values": {"refractive_index_at_long_wavelengths": 2.87, "electronic_permittivity": 8.34, "refractive_index_at_589_nm": 3.44, "refractive_index_at_589_nm_by_polarisation": {"across c": 3.9, "along c": 2.54}, "birefringence_at_long_wavelengths": 0.848, "birefringence_at_589_nm": 1.709, "abbe_number": null, "onset_of_direct_absorption_at_1_per_μm_eV": 2.08, "onset_above_band_gap_eV": 0.11, "onset_of_direct_absorption_at_10_per_μm_eV": 2.82, "direct_absorption_at_589_nm_per_μm": 2.5, "efficiency_of_an_ideal_solar_cell_0.5_μm_thick_by_direct_absorption_percent": 19.4}, "ground_state": {"method": "r²SCAN+rVV10", "program": "dft", "energy_above_hull_meV_per_atom": 0, "magnetic_order": "antiferromagnetic"}, "notes_on_the_results": {"notes": ["Every transition is moved up by 1.39 eV, which makes the least direct gap 2.08 eV, as in HSE06. The band gap in HSE06 is 1.98 eV, and without phonons nothing is absorbed between the two. The spectrum's run in the DFT code moved the transitions up by 1.07 eV, and our own script moved them from there to HSE06's direct gap, keeping their dipoles and finding the change in ε₁ by the Kramers–Kronig relation.", "The transition across r²SCAN+rVV10's least direct gap is weak: its Kane energy 2|p|²/m is 0.09 eV, as a mean over polarisations (0.13 across c and 0.00 along c). No transition at that point up to 3.0 eV higher has a mean Kane energy of 1 eV.", "Some polarisation reaches 1 per μm at 2.08 eV, and at 2.47 eV all of them do, a spread of 0.39 eV. By axis, it is first reached at 2.08 eV across c and 2.47 eV along c.", "Up to 9 eV, the mean ε₂, smoothed by 0.1 eV, has peaks of 14 at 3.2 eV, 14 at 3.7 eV, 7.0 at 4.8 eV and 5.6 at 8.0 eV.", "Light of 589 nm lies above the direct gap, so the index there is the real part of a complex one, which we haven't tested and which can change fast with the wavelength. The mean index rises by 0.3909 from 656 to 486 nm, for an Abbe number of 6.2, which doesn't count, since the crystal absorbs at or near those wavelengths.", "The mean indices, the absorption, its onsets and the efficiency are from n and k averaged over the three principal polarisations, whose permittivities are the eigenvalues of the complex tensor. The electronic permittivity is the mean of those eigenvalues in the static limit, and so needn't be the mean index squared. At 589 nm the three polarisations have indices of 2.54, 3.52 and 4.25, and coefficients 4πk/λ of 0.01, 0.04 and 7.4 per μm. The calculated state has less symmetry than the space group, so the principal polarisations aren't those that the space group singles out, and this spectrum is that of one domain. A figure across c is from ε averaged over that plane. The onsets that are given for single polarisations are for linear ones, which needn't be these. Where the polarisations differ much, a real film or powder can be far from their mean, depending on its grains' size and orientation.", "Sunlight (AM1.5G) offers 15.1 mA/cm² above the band gap of 1.98 eV, of which a film 500 nm thick on a mirror, with no reflection at its front, absorbs 12.6 by direct transitions. With only the radiative loss of a perfect absorber with that gap, a film's efficiency would be 19.4%. That is as uncertain as the absorption near the edge.", "The shift exceeds the gap that it corrects, so the strength of the absorption near the edge is uncertain. Where that absorption is strong, the index is uncertain too, even at long wavelengths. In a magnet one shift for all transitions is crude, and those within an ion's own shell, which colour many such crystals, are missing. Its magnetic order, with its orbitals, has less symmetry than the given structure, and so adds to any difference between polarisations. Domains, or warmth, would average that part out. Local fields would lower the index and the absorption most for light polarised perpendicular to its layers. In our tests on four layered semiconductors, that index less the one within the layers was 0.2 to 0.6 too high, so a large birefringence may be half the real one, and a small one many times too small or of the wrong sign.", "The order of its spins splits polarisations that the given structure makes alike, so the spread of the onsets is unsure, and the birefringence may owe something to that order.", "The remaining notes are on the crystal's structure and ground state.", "The crystal's relaxation moved far from the starting structure.", "The crystal's relaxation began in space group Pm with 4 atoms in the primitive cell, and ended within 0.03 Å of the higher symmetry of space group P4mm.", "In its magnetic order, a distortion strains the crystal by up to 2.3%, which is averaged out in the structure that is given."]}, "run_times": {"this_property": ["HSE06 single point with band energies (8 atoms, 60 k-points, bands at 9 k-points, spin-polarised): 56 s on 16 vCPUs (AMD EPYC).", "PBEsol+U single point (8 atoms, 3×3×3 k-mesh, spin-polarised): 16 s on 4 vCPUs (Intel Xeon).", "PBEsol+U single point (8 atoms, 3×3×3 k-mesh, spin-polarised): 10 s on 16 vCPUs (Intel Xeon).", "PBEsol+U search for the lowest filling of the orbitals (8 atoms, 3×3×3 k-mesh, spin-polarised, light settings): 2.0 min on 4 vCPUs (Intel Xeon).", "HSE06 single point with band energies (8 atoms, 60 k-points, bands at 9 k-points, spin-polarised): 16 min on 16 vCPUs (Intel Xeon).", "r²SCAN+rVV10 single point with independent-particle optics, 2 runs (8 atoms, 256 k-points, spin-polarised): 82 s (1 k-point for the optics, 32 empty bands) and 9.1 min (51 empty bands, k·p interpolation between the k-points) on 16 vCPUs (AMD EPYC).", "Together these used 7.4 vCPU-hours.", "Of these, the runs added for an absorption spectrum (methods run: r²SCAN+rVV10) used 2.8 vCPU-hours.", "A calculation may also rest on runs that weren't added for it."]}}